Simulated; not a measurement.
{"formula": "Hf2Ga3", "space_group": "Fdd2", "property": "dilute substitutional solute", "of": {"solute": "Mn"}, "method": {"name": "r²SCAN supercell, relaxed in a fixed cell and corrected for its strain", "program": "dft", "known_error": "In pure non-magnetic metals, plain r²SCAN missed 22 measured heats of solution by 0.13 eV on average and up to 0.5, 32 changes of volume by 0.6 Å³ and up to 3.8, with transition metals' the worst, and 18 bindings with a vacancy by 0.07 eV and up to 0.2, and all three heats at saturation were 0.3 to 0.7 eV too high; no compound was checked."}, "notes": ["One atom of Mn took the place of one of Ga or Hf in a supercell of 60 atoms that repeats every 9.4 Å, and the atoms were relaxed in the fixed cell. Each of three unlike sites was calculated.", "An element's sites are numbered in the order in which the structure lists them.", "The values leave out spin–orbit coupling."], "values": {"replaces": "Ga", "site": ["Ga", "8a", 0, 0, 0.1327], "heat_of_solution_from_its_element_eV": 0.13, "chemical_potential_of_the_replaced_atom_for_that_heat_from_its_element_eV": -0.39, "heat_of_solution_at_saturation_eV": 0.27, "change_of_volume_Å3_per_solute_atom": 0.3, "solute_moment_μB": 3.3}, "structure": {"cell": {"a": 9.363, "b": 13.62, "c": 5.449}, "sites": [["Hf", "16b", 0.0689, 0.1977, 0], ["Ga", "8a", 0, 0, 0.1327], ["Ga", "16b", 0.0699, 0.1155, 0.5102]], "relaxed_in": "r²SCAN", "starting_structure": "a measured one from the Crystallography Open Database"}, "ground_state": {"method": "r²SCAN", "program": "dft", "energy_above_hull_meV_per_atom": 0, "magnetic_order": "none"}, "notes_on_the_results": {"notes": ["Its heat of solution on Ga1 is 0.13 eV, counted from antiferromagnetic δ-Mn (space group Im-3m, lower in r²SCAN than its usual form). That is for the growth of the host that favours the solute most, with a chemical potential, counted from the element at 0 K, of −0.39 eV for Ga, in equilibrium with solid HfGa (structure by analogy). The heat would be 0.46 eV on Hf and 0.68 eV on Ga2, in the growth that favours each. So those differences needn't be site preferences. The Mn prefers the site of Ga1 to that of Hf by 0.61 eV where the host is grown poorest in Ga, and the site of Ga1 to that of Hf by 0.15 eV where it is poorest in Hf. At saturation the heat on Ga1 is 0.27 eV, with chemical potentials, counted from the elements at 0 K, of −0.14 eV for Mn and −0.39 eV for Ga, in equilibrium with solid HfGa (structure by analogy) and solid Hf₃Mn₂Ga₆ from the Materials Project. That heat depends on how stable solid HfGa really is, for which only a predicted structure was used. The higher the heat at saturation, the less dissolves.", "With the Mn on Ga1, relaxing moves the nearest atoms: 4 Ga by 0.01 Å outwards on average; 4 Hf by 0.07 Å inwards on average. The Mn ends 0.27 Å off the site, and as nearest neighbours has 4 Ga at 2.51 Å and 4 Hf at 2.88 to 2.92 Å. By the cell's stress and the host's bulk modulus, each atom of Mn would swell the crystal by 0.3 Å³, or 2% of a mean atom's volume. The Mn has a moment of 3.30 μB. A real solute's may fluctuate or be screened, which this calculation can't show, and its size and heat depend on it. The cell has a net moment of 2.64 μB, along the solute's.", "On Hf the Mn would change the volume by −3.8 Å³, has a moment of 3.79 μB, and has 9 Ga at 2.72 to 3.15 Å and 3 Hf at 3.27 to 3.36 Å. On Ga2 it would change the volume by +1.1 Å³, has a moment of 3.54 μB, and has 4 Ga at 2.58 to 2.70 Å and 6 Hf at 2.82 to 2.99 Å.", "No site between the atoms was calculated. Each cell was relaxed again after the Mn had been pushed 0.3 Å off its place, so that no symmetry could hold it. That gained no more than 0.02 eV. A lower form may still have been missed. Zero-point motion and the entropy of vibrations are left out."]}, "run_times": {"this_property": ["Choice of a supercell: 3 s on 16 vCPUs (AMD EPYC).", "r²SCAN single point, 7 runs: from 14 s (10 atoms, 864 k-points) to 8.9 min (60 atoms, 144 k-points, spin-polarised) on 16 vCPUs (AMD EPYC), summing to 18 min.", "r²SCAN single point, 2 runs (60 atoms, 144 k-points, spin-polarised): 7.9 to 9.3 min each on 32 vCPUs (AMD EPYC).", "r²SCAN relaxation in a fixed cell, 12 runs (60 atoms, 3×3×3 k-mesh): from 93 s (4 steps) to 6.5 min (spin-polarised, 5 steps) on 16 vCPUs (AMD EPYC), summing to 46 min.", "Together these used 26 vCPU-hours.", "Its runs, timed or not, include those on the perfect crystal, but not any shared ones behind its elements' energies and its competing phases."]}}